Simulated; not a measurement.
{"formula": "Sr2MgAg3Ga4", "space_group": "P-4m2", "property": "Bader charges", "method": {"name": "r²SCAN, with Bader's analysis of the density", "program": "our DFT code", "known_error": "In our tests on over 100 crystals, our DFT code's and VASP's mean charges of an element differed by 0.01 e in the median, and by about 0.3 e at most, in perchlorates, where our DFT code's match a calculation with all the electrons."}, "notes": ["Sites are numbered by element in the order of the structure's list, and are given only where an element's atoms differ by 0.05 e or more.", "A Bader charge is not an oxidation state: in a salt it's usually smaller, and in an alloy it also counts how the atoms share the space.", "Our own script averages the atoms' charges, and gives any maximum of the density on a bond between two like atoms of a non-metal or metalloid to those atoms.", "Electrons between the atoms, as in an electride, count as an atom's unless the density has a maximum there."], "values": {"mean_charges_e": {"Sr": 1.39, "Mg": 1.43, "Ag": -0.79, "Ga": -0.46}, "charges_of_unlike_sites_e": {"Ag1": -0.85, "Ag2": -0.76, "Ga1": -0.01, "Ga2": 0.0, "Ga3": -0.9}, "mean_basin_volumes_Å3": {"Sr": 19.9, "Mg": 7.9, "Ag": 25.9, "Ga": 24.3}}, "structure": {"cell": {"a": 4.415, "c": 11.416}, "sites": [["Sr", "2g", 0, 0.5, 0.2562], ["Mg", "1a", 0, 0, 0], ["Ag", "1b", 0.5, 0.5, 0], ["Ag", "2g", 0, 0.5, 0.6302], ["Ga", "1c", 0.5, 0.5, 0.5], ["Ga", "1d", 0, 0, 0.5], ["Ga", "2g", 0, 0.5, 0.8594]], "relaxed_in": "r²SCAN", "starting_structure": "a calculated one from the Alexandria database"}, "ground_state": {"method": "r²SCAN", "program": "our DFT code", "energy_above_hull_meV_per_atom": 99, "magnetic_order": "none"}, "run_times": {"this_property": ["Our DFT code, r²SCAN single point with Bader charges (10 atoms, 384 k-points): 40 s on 4 vCPUs (AMD EPYC)."]}}